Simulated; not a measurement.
{"formula": "ErMnO3", "space_group": "P6_3cm", "property": "band gap", "method": {"name": "HSE06, without phonons or spin–orbit coupling", "program": "our DFT code", "known_error": "In our tests on 44 magnetic insulators of 3d metals, HSE06 missed the measured gap, mostly an edge of absorption, by 0.7 eV on average, and was usually too wide."}, "notes": ["Real 4f levels can lie within the gap, and absorb light below it.", "Excitations within a partly filled d shell can absorb light far below this gap.", "The remaining notes are on the crystal's structure and ground state.", "Er is calculated as trivalent, with its 4f electrons held in the core, so their moment and levels are left out. Its PAW file is pslibrary's, regenerated with an added f projector that was set by agreement with VASP.", "r²SCAN+U can choose the wrong magnetic order, or give one to a crystal that really has none."], "caution": "The crystal's structure or ground state is in some doubt; see the notes after the results.", "values": {"band_gap_eV": 2.64, "gap_type": "direct", "valence_top_at": "Γ", "conduction_bottom_at": "Γ", "least_direct_gap_eV": 2.64, "sizes_of_the_largest_moments_within_atomic_spheres_μB": {"Mn": 3.26}}, "measured": ["Measured: band gap 1.6 eV (hexagonal, approximate value, p-type).", "Measured: band gap 1.6 eV (hexagonal, approximate value).", "Measured: optical gap 1.35 eV (powder, absorption edge).", "Measured: ordered moment 3.5 μB (hexagonal YMnO3 type, for Mn, neutron diffraction).", "Measured: ordered moment 3.5 μB (hexagonal, for Mn, 4.2 K)."], "structure": {"cell": {"a": 6.076, "c": 11.388}, "sites": [["Er", "2a", 0, 0, 0], ["Er", "4b", "1/3", "2/3", 0.0454], ["Mn", "6c", 0.3336, 0, 0.2758], ["O", "2a", 0, 0, 0.3007], ["O", "4b", "1/3", "2/3", 0.2547], ["O", "6c", 0.3051, 0, 0.1117], ["O", "6c", 0.361, 0, 0.4397]], "relaxed_in": "r²SCAN+U (U = 1.7 eV on Mn)", "starting_structure": "a measured one from the Crystallography Open Database"}, "ground_state": {"method": "r²SCAN+U", "program": "our DFT code", "energy_above_hull_meV_per_atom": 0, "band_gap_eV": 1.33, "magnetic_order_without_4f_moments": "ferrimagnetic", "kind_of_order_is_decided_in_this_method": false}, "notes_on_the_results": {"notes": ["Both edges belong to the majority spin.", "The remaining notes are on the crystal's structure and ground state.", "The magnetic order is undecided, since the lowest states are too close to rank with confidence.", "The gap depends on the order: in r²SCAN+U and on the same k-points, another state, with opposed spins and no net moment, has a gap that is 0.06 eV wider."]}, "run_times": {"this_property": ["Our DFT code, HSE06 single point with band energies (30 atoms, 24 k-points, bands at 3 k-points, spin-polarised): 11 min on 16 vCPUs (AMD EPYC)."]}}